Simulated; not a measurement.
{"formula": "BiOsSe", "space_group": "P2_1/c", "property": "orbital make-up of the electronic states", "method": {"name": "r²SCAN, with Löwdin's projections of the states", "program": "our DFT code", "known_error": "In our tests on 61 crystals, our DFT code and VASP agreed within 0.05 eV on a centre and 1 point on a share nine times in ten, but another choice of orbitals often changes a share by 10 to 60% of itself, and typically moves a centre by 0.1 eV, or by 0.3 for an early metal's d and 0.7 for a metal's p."}, "notes": ["Our DFT code projects the states on free atoms' orbitals, made orthogonal by Löwdin's method, and our own script averages over energy, so counts and shares are approximate.", "A shell's centre is the mean energy of the middle 80% of its filled states, over all its element's atoms, and its marks are the means around their 10% and 90% points. Its count includes its share of the bonds, so a formally empty shell has one too.", "Energies are from the valence-band top, and states are counted down to −12 eV, or −17 for Bi 6s, Bi 6p and Se 4p. A shell may have gaps between its marks, so its centre is a mean and needn't be a level. Weight in a distant band can pull a mark far out, and the centre too.", "The shares of the highest filled and the lowest empty state are means over any states that are degenerate with them. Those within 0.3 eV can differ, since a flatter band nearby can outweigh that state.", "The rest of the states lies in shells that aren't named, such as most elements' outer s, or in no orbital, as between the atoms. Most metals' empty p shells aren't projected on, so their neighbours' counts and shares take in part of that weight.", "These states are calculated without spin–orbit coupling, which would split Bi 6p, Os 5d and Se 4p."], "caution": "The crystal's structure or ground state is in some doubt; see the notes after the results.", "values": {"filled_shells": {"Bi 6s": {"electrons_per_atom": 1.8, "centre_eV": -10.97, "lower_mark_eV": -12.2, "upper_mark_eV": -7.1}, "Bi 6p": {"electrons_per_atom": 3.1, "centre_eV": -3.06, "lower_mark_eV": -7.2, "upper_mark_eV": -0.8}, "Os 5d": {"electrons_per_atom": 7.1, "centre_eV": -2.32, "lower_mark_eV": -5.4, "upper_mark_eV": -0.5}, "Se 4p": {"electrons_per_atom": 4.2, "centre_eV": -4.56, "lower_mark_eV": -6.6, "upper_mark_eV": -1.5}}, "shares_within_0.3_eV_of_the_valence_band_top_percent": {"Os 5d": 69, "Bi 6p": 15, "Se 4p": 12, "Bi 6s": 1, "the rest": 4}, "shares_within_0.3_eV_of_the_conduction_band_bottom_percent": {"Os 5d": 57, "Bi 6p": 14, "Se 4p": 8, "Bi 6s": 8, "the rest": 13}, "shares_of_the_highest_filled_state_percent": {"Os 5d": 52, "Bi 6p": 26, "Se 4p": 18, "the rest": 4}, "shares_of_the_lowest_empty_state_percent": {"Os 5d": 65, "Bi 6p": 8, "Bi 6s": 8, "Se 4p": 6, "the rest": 13}}, "structure": {"cell": {"a": 6.573, "b": 6.451, "c": 6.587, "beta": 113.2}, "sites": [["Bi", "4e", 0.1444, 0.1379, 0.3771], ["Os", "4e", 0.2966, 0.513, 0.3029], ["Se", "4e", 0.353, 0.635, 0.6782]], "relaxed_in": "r²SCAN", "starting_structure": "a calculated one from the Materials Project"}, "ground_state": {"method": "r²SCAN", "program": "our DFT code", "energy_above_hull_meV_per_atom": 205, "magnetic_order": "none"}, "notes_on_the_results": {"notes": ["The remaining notes are on the crystal's structure and ground state.", "Spin–orbit coupling narrows the gap in r²SCAN little, if at all. In our tests on such compounds of Pb, Bi or Po, that gap was typically 20 to 30% narrower than HSE06's, which may itself be too wide."]}, "run_times": {"this_property": ["Our DFT code, r²SCAN single point with density of states (12 atoms, 5×5×5 k-mesh, 9×9×9 k-mesh for the density of states): 37 s on 16 vCPUs (AMD EPYC)."]}}